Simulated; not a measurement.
{"formula": "VCo3Pt12", "space_group": "P4/mmm", "property": "Bader charges", "method": {"name": "r²SCAN, with Bader's analysis of the density", "program": "our DFT code", "known_error": "In our tests on over 100 crystals, our DFT code's and VASP's mean charges of an element differed by 0.01 e in the median, and by about 0.3 e at most, in perchlorates, where our DFT code's match a calculation with all the electrons."}, "notes": ["Sites are numbered by element in the order of the structure's list, and are given only where an element's atoms differ by 0.05 e or more.", "A Bader charge is not an oxidation state: in a salt it's usually smaller, and in an alloy it also counts how the atoms share the space.", "Our own script averages the atoms' charges, and gives any maximum of the density on a bond between two like atoms of a non-metal or metalloid to those atoms.", "Electrons between the atoms, as in an electride, count as an atom's unless the density has a maximum there.", "The values leave out spin–orbit coupling.", "The remaining notes are on the crystal's structure and ground state.", "r²SCAN puts the magnetic metals Cr, Fe and Co too low in energy beside many of their compounds, so one that has been made can seem unstable, most of all where that element is among its competing phases.", "r²SCAN can give a metal moments that are too large, or that the real one lacks, and can choose the wrong order."], "caution": "The crystal's structure or ground state is in some doubt; see the notes after the results.", "values": {"mean_charges_e": {"V": 1.43, "Co": 0.78, "Pt": -0.31}, "charges_of_unlike_sites_e": {"Pt1": -0.43, "Pt2": -0.26, "Pt3": -0.28, "Pt4": -0.36, "Pt5": -0.27}, "mean_basin_volumes_Å3": {"V": 8.9, "Co": 9.8, "Pt": 16.2}}, "structure": {"cell": {"a": 3.876, "c": 15.507}, "sites": [["V", "1a", 0, 0, 0], ["Co", "1b", 0, 0, 0.5], ["Co", "2g", 0, 0, 0.2525], ["Pt", "1c", 0.5, 0.5, 0], ["Pt", "1d", 0.5, 0.5, 0.5], ["Pt", "2h", 0.5, 0.5, 0.2501], ["Pt", "4i", 0, 0.5, 0.1244], ["Pt", "4i", 0, 0.5, 0.3752]], "relaxed_in": "r²SCAN", "starting_structure": "a calculated one from the Alexandria database"}, "ground_state": {"method": "r²SCAN", "program": "our DFT code", "energy_above_hull_meV_per_atom": 4, "magnetic_order": "ferromagnetic", "kind_of_order_is_decided_in_this_method": false}, "notes_on_the_results": {"notes": ["The remaining notes are on the crystal's structure and ground state.", "The magnetic order is undecided, since the lowest states are too close to rank with confidence."]}, "run_times": {"this_property": ["Our DFT code, r²SCAN single point with Bader charges (16 atoms, 864 k-points, spin-polarised): 2.0 min on 16 vCPUs (Intel Xeon)."]}}